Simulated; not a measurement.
{"material": "amorphous In₈₂Zn₁₂Si₆ oxide", "family": "amorphous oxide semiconductors", "design": {"base": "In", "second": "Si", "second_percent": 6, "third": "Zn", "third_percent": 12, "fourth": null, "fourth_percent": 0}, "nominal_atomic_percent": {"In": 33.2, "O": 59.51, "Si": 2.43, "Zn": 4.86}, "method": "One cell of this glass, which learned potentials quenched from the melt and DFT then relaxed. One cell's values scatter about the glass's. Springs kept the hot anions from pairing. So fast a quench leaves more disorder than a real glass has, and the composition may really crystallise or unmix. VASP then calculated the cells in r²SCAN+rVV10 at one k-point, without spin. A cell counts as relaxed if no force is over 0.15 eV/Å. A learned potential proposes how the ions follow a strain or a field, and directions in which it slides are pinned. That can leave one cell's modulus a fifth too high. The moduli are Voigt's averages, an upper bound. Neighbours are counted within 1.32 times the cation's usual distance to its three nearest anions, and their means are over the cations. The mean bond length averages each kind of bond's median. The formation energy is from the elements' crystals and molecules, whose runs had their own cutoff and k-meshes, with no correction. The electrons' responses are plain r²SCAN's. ε∞ is from our DFT code, by perturbation theory on a 3×3×3 mesh, with the cells as VASP had relaxed them. The ions' part of κ is VASP's, with Born charges from a finite field at one k-point. The spectrum is VASP's, of independent electrons on a 3×3×3 mesh, with the empty bands raised by HSE06's shift. Tauc's line is fitted where α is 30,000 to 200,000 per cm, and no gap is given where it ends well below the cells' lowest transitions. The index is at 633 nm, from our DFT code's ε∞, with that spectrum's dispersion.", "check_against_measurements": {"summary": "Against measurements on dense films and bulk glasses of oxides and oxynitrides, this method's mean error, and its root-mean-square error in a change, were: density 1% low and 5% (45 cases); Young's modulus 18% low and 21% (29 cases); index 1% high and 3% (34 cases); dielectric constant κ 3% low and 37% (76 cases); Tauc gap 13% low and 23% (31 cases, and 1 with no value). Over amorphous materials of all sorts, they were 1% high and 2% for 50 bond lengths, and 1% high and 13% for 53 coordination numbers. No formation energy or thermal conductivity was compared. Those cases had ε∞ from VASP's finite field at one k-point, so the index and κ with our DFT code's ε∞ haven't been compared with measurements.", "properties": {"density": {"bar": "met", "least_change_taken_as_resolved": "12%"}, "Young's modulus": {"bar": "missed, with an error in a change of 21% (23% among films), against a bar of 11% and 64% for predicting no change", "least_change_taken_as_resolved": "26%"}, "refractive index": {"bar": "missed, with an error in a change of 4.1% among films, against a bar of 3.5% and 19% for predicting no change", "least_change_taken_as_resolved": "7%"}, "dielectric constant κ": {"bar": "missed, with an error in a change of 37% (45% among films), against a bar of 15% and 90% for predicting no change", "least_change_taken_as_resolved": "57%"}, "mean bond length": {"bar": "missed, with an error in a change of 2.7% among films, against a bar of 2% and 22% for predicting no change", "least_change_taken_as_resolved": "4%"}, "mean coordination number": {"bar": "missed, with an error in a change of 13% (15% among films), against a bar of 10% and 69% for predicting no change", "least_change_taken_as_resolved": "17%"}}}, "atoms_in_the_cell": {"In": 34, "O": 60, "Si": 2, "Zn": 5}, "density_g_per_cm3": 6.514, "youngs_modulus_gpa": 97.981, "mean_coordination": 5.439, "mean_bond_length_angstrom": 2.122, "formation_energy_ev_per_atom": -1.828, "static_dielectric_constant": 15.838, "refractive_index": 2.157, "bulk_modulus_gpa": 119.611, "shear_modulus_gpa": 35.931, "electronic_dielectric_constant": 4.349, "hse06_gap_between_levels_at_gamma_ev": 1.976, "failures": [], "structure_from_the_learned_potential": {"cubic_cell_side_angstrom": 11.034, "positions_angstrom": {"In": [[8.462, 5.916, 0.619], [7.457, 9.831, 4.122], [0.48, 5.304, 10.626], [10.51, 0.36, 2.756], [3.004, 7.735, 9.544], [9.133, 3.549, 2.81], [0.464, 4.224, 5.892], [7.068, 8.918, 9.161], [3.552, 5.273, 1.117], [5.997, 2.155, 3.8], [1.11, 6.905, 6.971], [8.747, 7.019, 6.406], [8.772, 1.748, 5.941], [3.292, 5.126, 5.058], [4.412, 8.5, 3.796], [5.91, 5.853, 9.182], [6.586, 3.172, 0.437], [3.406, 4.241, 8.596], [1.591, 8.527, 1.4], [0.707, 1.937, 8.313], [5.61, 10.906, 6.467], [4.507, 10.557, 10.198], [3.357, 1.805, 5.992], [7.71, 0.145, 0.932], [5.612, 7.379, 6.586], [9.129, 4.501, 8.536], [2.76, 0.291, 2.726], [0.632, 5.851, 2.923], [6.359, 1.941, 8.684], [10.555, 8.161, 9.438], [5.885, 8.12, 1.057], [6.397, 5.736, 3.375], [6.575, 4.238, 6.281], [10.16, 10.005, 6.223]], "O": [[8.312, 4.036, 10.552], [10.848, 3.652, 9.502], [5.692, 3.792, 9.571], [2.633, 3.404, 10.498], [0.014, 7.775, 2.543], [0.9, 10.532, 1.525], [4.161, 1.141, 4.08], [0.886, 10.861, 7.238], [2.282, 3.303, 5.154], [6.385, 9.875, 10.978], [10.193, 5.554, 6.909], [7.099, 6.157, 5.285], [7.37, 4.464, 2.003], [8.983, 9.442, 9.905], [2.392, 8.573, 7.552], [7.419, 8.383, 7.231], [2.203, 5.103, 7.084], [9.529, 1.865, 1.619], [8.771, 10.105, 2.35], [6.618, 1.632, 1.879], [6.96, 0.606, 5.006], [6.914, 7.046, 10.586], [3.436, 10.782, 6.52], [5.95, 10.811, 8.504], [5.931, 9.419, 2.7], [8.823, 0.139, 7.314], [3.908, 5.834, 10.082], [2.65, 2.397, 7.89], [4.84, 1.578, 10.304], [10.475, 8.231, 7.284], [5.074, 7.886, 8.594], [10.845, 4.034, 3.872], [7.911, 3.139, 4.548], [4.86, 6.616, 2.188], [4.935, 5.211, 7.259], [10.559, 2.617, 6.766], [2.757, 9.274, 3.004], [5.352, 2.066, 6.737], [5.682, 9.165, 5.361], [1.756, 6.386, 0.921], [1.26, 6.176, 4.961], [2.496, 4.719, 2.886], [9.021, 8.564, 4.846], [2.953, 1.05, 0.782], [7.751, 7.15, 2.237], [7.834, 2.981, 7.497], [9.753, 0.298, 4.689], [10.843, 0.965, 9.904], [9.73, 6.347, 10.017], [2.709, 10.721, 9.119], [4.288, 6.894, 5.033], [3.856, 8.778, 0.176], [7.904, 1.362, 10.223], [10.279, 4.987, 1.434], [5.296, 4.128, 4.44], [1.219, 6.63, 9.114], [1.182, 1.323, 3.516], [7.568, 5.687, 7.846], [4.523, 3.354, 1.206], [1.172, 8.941, 10.398]], "Si": [[2.343, 10.209, 7.599], [3.687, 2.371, 0.159]], "Zn": [[9.186, 0.18, 9.158], [1.6, 3.095, 3.311], [1.236, 10.928, 10.672], [9.272, 8.175, 2.853], [9.703, 2.501, 10.789]]}}, "structure_relaxed_by_dft": {"cubic_cell_side_angstrom": 11.018, "positions_angstrom": {"In": [[8.452, 5.902, 0.616], [7.437, 9.812, 4.116], [0.497, 5.289, 10.602], [10.492, 0.355, 2.754], [3.002, 7.719, 9.535], [9.12, 3.542, 2.804], [0.458, 4.214, 5.886], [7.058, 8.913, 9.149], [3.554, 5.273, 1.12], [5.984, 2.152, 3.786], [1.112, 6.897, 6.958], [8.734, 7.016, 6.399], [8.76, 1.749, 5.929], [3.3, 5.114, 5.055], [4.401, 8.49, 3.793], [5.906, 5.846, 9.173], [6.577, 3.152, 0.427], [3.409, 4.232, 8.581], [1.596, 8.515, 1.394], [0.715, 1.942, 8.31], [5.612, 10.885, 6.459], [4.498, 10.544, 10.193], [3.348, 1.802, 5.976], [7.706, 0.137, 0.923], [5.604, 7.366, 6.578], [9.113, 4.494, 8.519], [2.757, 0.284, 2.726], [0.635, 5.838, 2.917], [6.355, 1.937, 8.662], [10.534, 8.152, 9.43], [5.876, 8.109, 1.057], [6.388, 5.723, 3.369], [6.56, 4.222, 6.263], [10.145, 9.988, 6.217]], "O": [[8.291, 4.037, 10.523], [10.837, 3.642, 9.484], [5.673, 3.784, 9.546], [2.607, 3.403, 10.487], [0.019, 7.759, 2.535], [0.896, 10.513, 1.527], [4.15, 1.143, 4.066], [0.882, 10.852, 7.223], [2.272, 3.299, 5.146], [6.371, 9.86, 10.967], [10.174, 5.543, 6.897], [7.092, 6.148, 5.273], [7.351, 4.449, 1.995], [8.967, 9.436, 9.913], [2.391, 8.56, 7.542], [7.409, 8.384, 7.219], [2.202, 5.089, 7.076], [9.513, 1.857, 1.614], [8.756, 10.088, 2.349], [6.605, 1.616, 1.874], [6.955, 0.61, 4.991], [6.909, 7.036, 10.575], [3.437, 10.764, 6.501], [5.941, 10.797, 8.494], [5.915, 9.41, 2.692], [8.795, 0.134, 7.301], [3.906, 5.822, 10.076], [2.66, 2.381, 7.884], [4.834, 1.581, 10.292], [10.458, 8.221, 7.28], [5.061, 7.88, 8.59], [10.82, 4.033, 3.876], [7.896, 3.145, 4.54], [4.851, 6.612, 2.192], [4.924, 5.209, 7.236], [10.538, 2.611, 6.768], [2.729, 9.254, 3.029], [5.346, 2.077, 6.715], [5.674, 9.149, 5.351], [1.761, 6.384, 0.914], [1.268, 6.184, 4.948], [2.496, 4.709, 2.874], [9.005, 8.553, 4.84], [2.947, 1.044, 0.78], [7.733, 7.137, 2.233], [7.828, 2.978, 7.486], [9.757, 0.309, 4.691], [10.831, 0.963, 9.896], [9.72, 6.335, 10.006], [2.71, 10.71, 9.102], [4.282, 6.884, 5.024], [3.839, 8.767, 0.196], [7.89, 1.371, 10.213], [10.269, 4.966, 1.427], [5.279, 4.12, 4.427], [1.223, 6.613, 9.094], [1.178, 1.311, 3.52], [7.556, 5.69, 7.834], [4.518, 3.354, 1.2], [1.174, 8.924, 10.377]], "Si": [[2.339, 10.196, 7.581], [3.673, 2.372, 0.158]], "Zn": [[9.181, 0.187, 9.142], [1.597, 3.082, 3.305], [1.241, 10.912, 10.657], [9.26, 8.159, 2.845], [9.7, 2.509, 10.777]]}}, "run_times": ["r²SCAN response to a field in our DFT code, 4 runs (97 to 101 atoms): 27 to 41 s each on one H100."]}